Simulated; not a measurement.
{"defect": "a vacancy of O", "place": "2.1 Å into the amorphous Al₂O₃ from interface 1, ZnO(11-20) under amorphous Al₂O₃", "stack": "amorphous Al₂O₃ on ZnO(11-20)", "series": ["the O vacancy in a stack of amorphous Al₂O₃ on ZnO(11-20), by its depth at interface 1, ZnO(11-20) under amorphous Al₂O₃"], "model": "The clean cell has 253 atoms and is 11.2 × 10.4 Å in the plane. It repeats 13 Å of ZnO and 12 Å of amorphous Al₂O₃, with no vacuum. The periodic stack has 13 Å of ZnO(11-20), at its own lattice, and 12 Å of amorphous Al₂O₃, with two abrupt interfaces and no hydrogen. The glass was melted and quenched between the crystal's faces, with springs to keep the crystal whole, on the learned potential NEP89, and then annealed on the learned potential PET-MAD, while a restraint kept the layers from polarising along the normal. This one was chosen from 8 that r²SCAN relaxed, by their energies, gaps, built-in fields and odd coordinations. r²SCAN aged it by keeping whichever of 210 local disturbances lowered it without ordering the glass further, and relaxed its atoms and its period. One that lowered it by 0.3 eV, at rough settings, wasn't kept. It is one model of many possible local structures. The disorder of so small a cell leaves a built-in field of about 0.7 V/nm in the film, in HSE06, which shifts its levels with depth.", "method": "Plane-wave PAW DFT in our DFT code, with waves that fade out about a cutoff of 510 eV and end at 561, the one k-point (¼, ¼, ¼) and 0.01 eV of Gaussian smearing. The meta-GGA r²SCAN and the screened hybrid HSE06 each relaxed all the atoms, at a fixed lattice. The learned potential PET-MAD, which knows no charge, relaxed 50 starts near this site and proposed 17 forms. Rough neutral single points, and then the relaxed states' orbitals, suggested which charges could be stable with the Fermi level between about -0.1 and 4.1 eV on HSE06's scale below. No charge past ±4 was tried, nor past ±2 in a cell that differs from the clean one only by an O atom or an added H. r²SCAN relaxed the likeliest forms, and some that were built by rule, with the charge +2, +1 or 0. In each charge that it held, it also relaxed any new form among the lowest two that another learned potential found from those forms and 32 or more distortions. That search had two rounds, whose starts and forms are counted together, repeats included. The second had more and other distortions, and handed up to twice as many forms to r²SCAN. HSE06 relaxed the lowest of them and further starts, with the charge +2, +1 or 0. Each charge's lowest state was then solved again, in every functional, with a free spin and a search for lower electronic states. A charge counts only if it stays at the defect. Its periodic images are removed by this study's own solution of Komsa and Pasquarello's model, with a Gaussian charge and a fitted dipole between layers of calculated permittivity, lined up at the far atoms. As a check, HSE06 relaxed each state again in a cell of twice the area, without that search. A layer's band edges are calculated apart, in the same functional on a k-mesh, and lined up by the potential at its inner atoms. They are the bulk material's, and lack a thin layer's confinement, though a monolayer's are those of the lone sheet. A crystal's have r²SCAN's shift from spin–orbit coupling, which nothing else has, and a glass's lie in the tails of its bands. No energy has vibrations or temperature.", "known_errors": "Against 10 measured levels of dangling bonds at Si and SiC under SiO₂, HSE06 was 0.58 eV off on average (28% of the gap). That failed our check, as it did no better between like cases than predicting no change. On Si its +1/0 levels were on average 0.31 eV too low (28%), and its 0/−1 levels 0.13 eV too high (12%). On SiC those of a C adatom over a second-layer C, which may not be the measured centre, were 2.01 eV too high (62%). Against 46 measured levels of main-group defects in bulk crystals, placed in the middle of such stacks' channels, HSE06 gave a value for 43, and was 0.13 eV off on average (7% of the gap). That missed our marks, but beat predicting no change between like cases. Against 24 measured levels of transition metals placed likewise, HSE06 was 0.18 eV off on average (13% of the gap). That passed our check. Against 9 measured levels in insulators, which are less surely assigned, HSE06 gave a value for 7, and was 0.54 eV off on average (8% of the insulator's calculated gap), mostly too low. That missed our marks, but beat predicting no change between like cases. Against 36 measured valence offsets at insulators, HSE06 was 0.73 eV off on average (36% of their size), mostly too low. That missed our marks, but beat predicting no change between like cases. HSE06's isotropic hyperfine couplings were a median of 22% from 9 measured ones. That missed our marks, but beat predicting no change between like cases. This stack's HSE06 barrier for holes from ZnO into amorphous Al₂O₃, as a mean over its interfaces, is 0.93 eV (85%) under the median of 2 laboratories' measurements. A 4×4 k-mesh moved r²SCAN's formation energies of seven defects by up to 0.03 eV (about 1%) in a stack on Si that is 12 Å wide, and a Si vacancy's by 0.18 eV (about 5%) in one of 11 Å. The search for forms had one round unless the method says two, and it can miss a lower one, above all in a glass. After one round, a harder search put some charge over 0.1 eV lower in r²SCAN in 18 of 70 random defects, by 0.55 eV on average (19% of those formation energies) and up to 1.3. After two, a third round did so in 8 of 50 others, by 0.47 eV on average (23% of those formation energies) and up to 1.0. A state with fewer than two unpaired electrons had our DFT code's light search for lower electronic states, and its standard one lowered none of 180 such states. In 139 defects, VASP's r²SCAN levels on the same structures differed by 0.02 eV on average (0.8% of the first layer's HSE06 gap).", "notes": ["In HSE06's charge +2 the atoms that have moved or rebonded reach nearly or right across the cell, so that form may need its own periodic images. ", "In a cell of twice the area, charge +1 didn't stay at the defect or gave no result, so it may be bound only by the small cell.", "No vacancy was annealed. An ionic glass can close up around an ionised one, so charge +2 may reach lower forms, which would raise its levels. In two bulk cells of amorphous IGZO, anneals gained 0.5 to 0.9 eV, though much of that may have been the glass's own ageing.", "The defect may have further levels in its own layer's wider gap, since a charge whose orbital lies in the bands of ZnO can't be kept on it here.", "In HSE06 the valence band of amorphous Al₂O₃ reaches into the gap of ZnO, to 0.13 eV, so a level or a Fermi level under that lies in that band.", "At a level outside the gap of ZnO, one of the two charges would in time give its carrier to those bands. It stays at the defect here, since this thin cell's gap is wider or its own atoms hold it."], "conventions": "Edges, levels and orbitals count from each functional's own valence edge of ZnO, where that layer comes nearest to the defect. A formation energy has the Fermi level there, and exchanges atoms with O₂ molecules. Atoms keep their numbers in the clean stack. The near atoms' places count from the defect's centre, with z across the layers. Each is at its periodic image nearest that, so a bond may cross the cell's edge. An IAO charge is an atom's charge in our DFT code's intrinsic atomic orbitals. A distortion includes any shift of whole layers against each other, which so small a cell can exaggerate.", "the_site_in_the_clean_stack_in_HSE06": {"atoms": [{"atom": "O222", "bonds_angstrom": ["Al 1.779", "Al 1.810", "Al 1.885"], "bond_angles_degrees": [90.6, 122.9, 145.0], "iao_charge": -0.9}], "distances_between_its_neighbours_angstrom": [2.55, 3.25, 3.49]}, "band_edges_eV": {"HSE06": {"ZnO": {"valence": 0.0, "conduction": 2.52}, "amorphous Al₂O₃": {"valence": 0.13, "conduction": 5.57}}, "HISS": {"ZnO": {"valence": 0.0, "conduction": 3.44}, "amorphous Al₂O₃": {"valence": 0.05, "conduction": 6.56}}, "TASK": {"ZnO": {"valence": 0.0, "conduction": 2.21}, "amorphous Al₂O₃": {"valence": -0.07, "conduction": 6.04}}, "r²SCAN": {"ZnO": {"valence": 0.0, "conduction": 1.24}, "amorphous Al₂O₃": {"valence": 0.02, "conduction": 4.39}}, "G₀W₀ from HSE06, in the bulk crystal, on HSE06's scale, with no like correction to the defect's levels": {"known_error": "G₀W₀'s edges aren't shown to be better than the hybrids'. It has no vertex terms or vibrations, its gap of Si is 1.41 eV, or 26% over the 1.12 measured at room temperature, and a start from r²SCAN made seven crystals' gaps 6 to 15% narrower.", "ZnO": {"valence": -1.18, "conduction": 2.63}}}, "lowest held charges as the Fermi level rises through the gap of ZnO": {"HSE06": ["+2"], "HISS": ["+2"], "TASK": ["+2"], "r²SCAN": ["+2"]}, "charge_transition_levels": [{"charges": "+2/+1", "eV": {"HSE06": 4.51, "HISS": 5.07, "TASK": 4.03}, "against ZnO": {"over the conduction edge": ["HSE06", "HISS", "TASK"]}, "in_HSE06": {"both_charges_can_be_the_lowest": false, "note": "The two charges differ in their bonds, so the distortion and any relaxation energy include that rebonding, which may have a barrier.", "from the edges of ZnO, eV": {"over_valence": 4.51, "under_conduction": -1.99}, "from the edges of amorphous Al₂O₃, eV": {"over_valence": 4.38, "under_conduction": 1.06}, "at the fixed atoms of charge +1": {"vertical_level_eV": 1.54, "relaxation_energy_eV": 2.97}}}, {"charges": "+2/0", "eV": {"HSE06": 3.88, "HISS": 4.51, "TASK": 3.28}, "against ZnO": {"over the conduction edge": ["HSE06", "HISS", "TASK"]}, "in_HSE06": {"both_charges_can_be_the_lowest": true, "note": "The two charges differ in their bonds, so the distortion and any relaxation energy include that rebonding, which may have a barrier.", "from the edges of ZnO, eV": {"over_valence": 3.88, "under_conduction": -1.36}, "from the edges of amorphous Al₂O₃, eV": {"over_valence": 3.75, "under_conduction": 1.69}}}, {"charges": "+1/0", "eV": {"HSE06": 3.25, "HISS": 3.96, "TASK": 2.54}, "against ZnO": {"over the conduction edge": ["HSE06", "HISS", "TASK"]}, "in_HSE06": {"both_charges_can_be_the_lowest": false, "note": "The two charges differ in their bonds, so the distortion and any relaxation energy include that rebonding, which may have a barrier.", "from the edges of ZnO, eV": {"over_valence": 3.25, "under_conduction": -0.73}, "from the edges of amorphous Al₂O₃, eV": {"over_valence": 3.12, "under_conduction": 2.32}, "at the fixed atoms of charge 0": {"vertical_level_eV": 1.73, "relaxation_energy_eV": 1.52}}}], "U = E(q+1) + E(q−1) − 2E(q), in eV, by q": {"+1": {"HSE06": -1.27, "HISS": -1.12, "TASK": -1.49}}, "charge_states": [{"charge": "+2", "formation_energy_eV": {"HSE06": -1.51, "HISS": -2.19, "r²SCAN": 0.67}, "in_HSE06": {"net_spin_moment_mu_B": 0, "atoms": [{"atom": "Al136", "bonds_angstrom": {"O232": 1.786, "O184": 1.823, "O248": 1.861, "O198": 1.894, "O180": 1.915}, "iao_charge": 1.3, "iao_charge_in_the_clean_stack": 1.3}, {"atom": "Al178", "bonds_angstrom": {"O198": 1.71, "O209": 1.746, "O214": 1.783, "O215": 1.914}, "bond_angles_degrees": [84.5, 89.8, 111.7, 118.3, 119.0, 123.0], "iao_charge": 1.38, "iao_charge_in_the_clean_stack": 1.35}, {"atom": "Al152", "bonds_angstrom": {"O194": 1.756, "O113": 1.763, "O120": 1.872, "O196": 1.89, "O246": 2.011}, "iao_charge": 1.21, "iao_charge_in_the_clean_stack": 1.2}, {"atom": "Al131", "bonds_angstrom": {"O186": 1.713, "O180": 1.753, "O127": 1.786, "O221": 1.79}, "bond_angles_degrees": [87.8, 91.9, 93.7, 107.3, 132.5, 134.3], "iao_charge": 1.36, "iao_charge_in_the_clean_stack": 1.33}, {"atom": "O248", "bonds_angstrom": {"Al139": 1.764, "Al165": 1.838, "Al136": 1.861}, "bond_angles_degrees": [92.6, 121.1, 146.2], "iao_charge": -0.9, "iao_charge_in_the_clean_stack": -0.9}, {"atom": "Al145", "bonds_angstrom": {"O243": 1.767, "O236": 1.768, "O200": 1.779, "O212": 1.784}, "bond_angles_degrees": [92.2, 92.6, 112.1, 115.6, 117.9, 123.7], "iao_charge": 1.36, "iao_charge_in_the_clean_stack": 1.32}, {"atom": "O220", "bonds_angstrom": {"Al132": 1.769, "Al140": 1.82, "Al130": 1.918}, "bond_angles_degrees": [94.7, 126.1, 127.3], "iao_charge": -0.89, "iao_charge_in_the_clean_stack": -0.91}, {"atom": "Al159", "bonds_angstrom": {"O235": 1.776, "O217": 1.838, "O239": 1.843, "O205": 1.932, "O118": 1.992}, "iao_charge": 1.33, "iao_charge_in_the_clean_stack": 1.33}], "distances_across_the_defect_angstrom": {"Al136–Al178": 3.46, "Al178–Al152": 4.22, "Al136–Al152": 4.99}, "new_bonds_angstrom": {"O118–Al159": 1.99, "Al130–O210": 2.15, "Al130–O220": 1.92, "Al136–O180": 1.91, "Al136–O248": 1.86, "Al147–O216": 2.21, "Al148–O221": 2.0, "Al156–O190": 2.06, "Al165–O234": 1.98, "Al168–O244": 1.95, "Al170–O185": 1.96, "Al175–O195": 2.05, "Al178–O215": 1.91}, "broken_bonds_angstrom": {"Al131–O248": 2.77, "Al145–O220": 2.85, "Al159–O185": 2.49, "Al175–O180": 2.97, "Al175–O240": 3.0}, "largest_move_of_a_host_atom_angstrom": {"within 5 Å": 1.35, "beyond": 0.91}, "included_correction_for_periodic_images_eV": 0.31, "near_atoms_angstrom": {"Al152": [-0.48, 1.79, -1.15], "O188": [-0.49, -1.67, -1.31], "O113": [0.97, 2.06, -0.18], "Al178": [-1.19, -1.11, 1.84], "Al133": [-2.06, -0.86, -1.2], "O246": [-1.47, 2.02, 0.59], "O232": [2.55, -0.27, 0.31], "O198": [0.35, -1.85, 1.81], "O194": [-1.87, 0.83, -1.64], "O214": [-2.37, -1.25, 0.51], "Al177": [2.16, 1.41, 0.95], "Zn58": [0.57, -0.69, -2.67], "O191": [1.04, 1.14, 2.4], "Al136": [2.13, -1.78, 1.16], "O196": [0.55, 1.33, -2.67], "O209": [-1.4, 0.37, 2.73], "O184": [1.66, -3.0, -0.11], "O120": [-0.68, 3.63, -1.37], "O248": [2.45, -1.51, 2.98], "O215": [-2.5, -1.81, 3.06], "Al165": [0.97, -2.48, 3.47], "O180": [3.94, -2.42, 1.17], "O127": [-4.69, -0.5, 1.56], "O243": [-3.05, -3.66, 1.51], "O236": [-3.19, 4.22, 0.06], "Al139": [3.46, -0.71, 4.18], "Al140": [-2.38, -3.84, 3.15], "Al132": [-2.75, 3.43, 3.48], "Al131": [5.06, -1.4, 2.06], "Al130": [-0.12, 5.17, 2.5], "O220": [-1.99, 4.85, 2.76], "O186": [4.9, -0.29, 3.36], "O118": [1.67, -3.53, 4.82], "O221": [-5.18, -2.78, 2.65], "O212": [-5.22, -3.82, 0.16], "Al145": [-4.09, -4.96, 0.94], "O217": [3.42, -1.63, 5.6], "O200": [-5.35, 4.86, 2.04], "Al159": [3.39, -3.45, 5.82], "O239": [3.06, 5.15, 5.83], "O235": [3.03, -3.0, 7.5], "O205": [5.32, -3.56, 5.81]}}, "higher_forms_without_the_electronic_search": {"r²SCAN": [{"eV_higher": 0.28, "net_spin_moment_mu_B": 0, "new_bonds_angstrom": {"Al136–O188": 1.88, "Al148–O221": 2.04, "Al178–O215": 1.83}, "broken_bonds_angstrom": {"Al140–O215": 2.65}}, {"eV_higher": 0.78, "net_spin_moment_mu_B": 0, "new_bonds_angstrom": {"Al133–O206": 1.94, "Al136–O188": 1.79, "Al148–O221": 2.01, "Al178–O215": 1.85}, "broken_bonds_angstrom": {"Al133–O188": 3.01, "Al140–O215": 2.62}}, {"eV_higher": 0.88, "net_spin_moment_mu_B": 0, "new_bonds_angstrom": {"Al136–O188": 1.93, "Al146–O209": 2.18, "Al154–O180": 2.19, "Al178–O246": 1.86}, "broken_bonds_angstrom": {"Al152–O246": 2.78, "Al164–O209": 2.46, "Al165–O198": 2.75, "Al176–O207": 2.84}}]}}, {"charge": "+1", "formation_energy_eV": {"HSE06": 3.0, "HISS": 2.88}, "in_HSE06": {"net_spin_moment_mu_B": 1, "atoms": [{"atom": "Al136", "bonds_angstrom": {"O198": 1.744, "O184": 1.749, "O232": 1.798, "O188": 1.997}, "bond_angles_degrees": [81.9, 106.9, 108.0, 110.4, 110.6, 133.9], "iao_charge": 1.1, "iao_charge_in_the_clean_stack": 1.3}, {"atom": "Al178", "bonds_angstrom": {"O209": 1.729, "O198": 1.801, "O214": 1.806, "O246": 2.106}, "bond_angles_degrees": [84.0, 93.7, 105.9, 109.7, 121.1, 143.2], "iao_charge": 1.19, "iao_charge_in_the_clean_stack": 1.35}, {"atom": "Al152", "bonds_angstrom": {"O194": 1.774, "O113": 1.779, "O196": 1.876, "O120": 1.9, "O246": 2.152}, "iao_charge": 1.12, "iao_charge_in_the_clean_stack": 1.2}], "distances_across_the_defect_angstrom": {"Al136–Al178": 2.65, "Al178–Al152": 3.31, "Al136–Al152": 3.53}, "new_bonds_angstrom": {"Al136–O188": 2.0, "Al178–O246": 2.11}, "largest_move_of_a_host_atom_angstrom": {"within 5 Å": 0.44, "beyond": 0.12}, "hirshfeld_spins": {"Al136": 0.17, "Al178": 0.16, "Al152": 0.12, "O188": 0.07}, "hyperfine_couplings_MHz": [{"atom": "Al178", "isotope": "Al-27", "isotropic": 164.9, "principal_values": [151.9, 152.5, 190.4]}, {"atom": "Al136", "isotope": "Al-27", "isotropic": 132.0, "principal_values": [119.0, 119.7, 157.3]}, {"atom": "O188", "isotope": "O-17", "isotropic": -109.4, "principal_values": [-128.6, -100.2, -99.3]}, {"atom": "O246", "isotope": "O-17", "isotropic": -65.1, "principal_values": [-77.9, -58.9, -58.6]}], "localised_orbitals": [{"eV": 2.19, "spin": "up", "filling": 1.0, "share_on_the_near_atoms": 0.86, "largest_shares": {"Al136": 0.17, "Al178": 0.15, "Al152": 0.11, "O188": 0.09}}], "included_correction_for_periodic_images_eV": 0.12, "near_atoms_angstrom": {"Al136": [0.95, -1.31, 0.05], "Al178": [-1.01, -0.2, 1.45], "Al152": [-0.32, 1.77, -1.12], "O188": [-0.49, -1.64, -1.29], "O198": [0.26, -1.47, 1.65], "O246": [-1.34, 1.76, 0.78], "O232": [2.38, -0.22, 0.1], "Al133": [-2.07, -0.73, -1.21], "O113": [1.1, 2.32, -0.21], "O214": [-2.41, -0.88, 0.53], "O194": [-1.8, 0.94, -1.66], "Al177": [2.2, 1.47, 0.88], "Zn58": [0.6, -0.63, -2.82], "O191": [1.1, 1.39, 2.37], "O196": [0.62, 1.35, -2.68], "O184": [1.51, -2.86, -0.53], "O209": [-1.23, 0.49, 3.02], "O120": [-0.64, 3.62, -1.39]}}}, {"charge": "0", "formation_energy_eV": {"HSE06": 6.25, "HISS": 6.84}, "in_HSE06": {"net_spin_moment_mu_B": 0, "atoms": [{"atom": "Al136", "bonds_angstrom": {"O198": 1.776, "O184": 1.778, "O232": 1.809}, "bond_angles_degrees": [103.9, 106.6, 113.6], "iao_charge": 0.91, "iao_charge_in_the_clean_stack": 1.3}, {"atom": "Al178", "bonds_angstrom": {"O209": 1.755, "O214": 1.82, "O198": 1.827, "O246": 2.277}, "bond_angles_degrees": [78.9, 92.6, 104.0, 113.7, 115.0, 148.0], "iao_charge": 1.06, "iao_charge_in_the_clean_stack": 1.35}, {"atom": "Al152", "bonds_angstrom": {"O194": 1.799, "O113": 1.801, "O196": 1.929, "O246": 2.029, "O120": 2.045}, "iao_charge": 1.04, "iao_charge_in_the_clean_stack": 1.2}], "distances_across_the_defect_angstrom": {"Al136–Al178": 2.47, "Al178–Al152": 3.07, "Al136–Al152": 3.3}, "new_bonds_angstrom": {"Al178–O246": 2.28}, "largest_move_of_a_host_atom_angstrom": {"within 5 Å": 0.27, "beyond": 0.08}, "localised_orbitals": [{"eV": 2.25, "spin": "both", "filling": 1.0, "share_on_the_near_atoms": 0.89, "largest_shares": {"Al136": 0.21, "Al178": 0.16, "Al152": 0.12, "O188": 0.08}}], "included_correction_for_periodic_images_eV": 0.0, "near_atoms_angstrom": {"Al136": [1.02, -1.19, 0.13], "Al178": [-0.92, -0.28, 1.36], "Al152": [-0.31, 1.61, -0.98], "O198": [0.33, -1.56, 1.73], "O246": [-1.36, 1.87, 0.73], "O188": [-0.67, -1.8, -1.51], "Al133": [-2.09, -0.77, -1.24], "O232": [2.55, -0.22, 0.22], "O113": [1.14, 2.33, -0.2], "O214": [-2.4, -0.91, 0.51], "O194": [-1.82, 0.91, -1.66], "Al177": [2.24, 1.49, 0.89], "Zn58": [0.54, -0.68, -2.72], "O191": [1.13, 1.41, 2.38], "O196": [0.61, 1.31, -2.65], "O184": [1.47, -2.79, -0.51], "O209": [-1.22, 0.48, 2.92], "O120": [-0.64, 3.58, -1.39]}}, "change of HSE06's formation energy in a cell of twice the area, eV": 0.0}], "to_add_to_HSE06's_formation_energies_eV": {"with O from amorphous Al₂O₃ that is in equilibrium with the element Al": -5.0}, "charges_tried_and_not_held": {"r²SCAN": {"+1": "an electron lay in the stack's own empty states, wholly or in part", "0": "an electron lay in the stack's own empty states, wholly or in part"}}, "agreement_of_the_functionals": {"formation_energies_of_one_sign": "2 of 3"}, "run_times": ["r²SCAN relaxation in our DFT code (253 atoms): 73 s on 16 vCPUs (AMD EPYC).", "search of the defect's forms with the learned potential PET-MAD, 2 runs (252 atoms): 221 to 258 s each on 16 vCPUs (Intel Xeon).", "r²SCAN single point with a search for lower states in our DFT code (253 atoms): 106 s on 16 vCPUs (AMD EPYC).", "r²SCAN rough single points on the proposed forms in our DFT code, 5 runs (252 atoms): 33 to 392 s each on 16 vCPUs (AMD EPYC 9755, Intel Xeon, Intel Xeon 6975P-C).", "r²SCAN relaxation in our DFT code, 15 runs (252 to 253 atoms): 10 to 20 s each on one H100.", "relaxations with a learned potential, and not DFT, 2 runs (252 atoms): 10 to 20 s each on one shared H100.", "r²SCAN single point with a search for lower states in our DFT code (252 atoms): 12 s on one H100.", "HSE06 relaxation in our DFT code (253 atoms): 286 s on 16 vCPUs (AMD EPYC).", "HSE06 single point with a search for lower states in our DFT code (253 atoms): 45 s on one H200.", "HSE06 relaxation in our DFT code, 6 runs (252 to 505 atoms): 14 to 166 s each on one H100.", "HSE06 single point with a search for lower states in our DFT code, 5 runs (252 atoms): 32 to 40 s each on one H100.", "HISS single point with a search for lower states in our DFT code, 3 runs (252 atoms): 46 to 50 s each on one H100.", "HISS single point with a search for lower states in our DFT code (253 atoms): 56 s on one H200.", "TASK single point with a search for lower states in our DFT code, 3 runs (252 atoms): 11 to 14 s each on one H100.", "TASK single point with a search for lower states in our DFT code (253 atoms): 144 s on 16 vCPUs (AMD EPYC).", "HSE06 relaxation in our DFT code (506 atoms): 1,159 s on 60 vCPUs (Intel Xeon)."]}